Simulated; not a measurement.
{"formula": "C12H9NO4S2", "space_group": "P-1", "property": "orbital make-up of the electronic states", "method": {"name": "r²SCAN+rVV10, with Löwdin's projections of the states", "program": "our DFT code", "known_error": "In our tests on 61 crystals, our DFT code and VASP agreed within 0.05 eV on a centre and 1 point on a share nine times in ten, but another choice of orbitals often changes a share by 10 to 60% of itself, and typically moves a centre by 0.1 eV, or by 0.3 for an early metal's d and 0.7 for a metal's p."}, "notes": ["Our DFT code projects the states on free atoms' orbitals, made orthogonal by Löwdin's method, and our own script averages over energy, so counts and shares are approximate.", "A shell's centre is the mean energy of the middle 80% of its filled states, over all its element's atoms, and its marks are the means around their 10% and 90% points. Its count includes its share of the bonds, so a formally empty shell has one too.", "Energies are from the valence-band top, and states are counted down to −12 eV. A shell may have gaps between its marks, so its centre is a mean and needn't be a level. Weight in a distant band can pull a mark far out, and the centre too.", "The shares of the highest filled and the lowest empty state are means over any states that are degenerate with them. Those within 0.3 eV can differ, since a flatter band nearby can outweigh that state.", "The rest of the states lies in shells that aren't named, such as most elements' outer s, or in no orbital, as between the atoms.", "The remaining notes are on the crystal's structure and ground state.", "In a crystal of molecules, the gap in r²SCAN+rVV10 was typically 35 to 45% narrower than by G₀W₀ in our tests."], "caution": "Some of these results are doubtful; see the notes after them.", "structure": {"cell": {"a": 7.899, "b": 8.155, "c": 11.198, "alpha": 104.43, "beta": 92.49, "gamma": 122.3}, "sites": [["C", "2i", -0.0038, 0.2098, 0.3587], ["C", "2i", 0.0516, 0.5308, 0.6621], ["C", "2i", 0.0752, 0.4013, 0.3437], ["C", "2i", 0.2036, 0.9099, 0.6266], ["C", "2i", 0.1711, 0.8961, 0.143], ["C", "2i", 0.2045, 0.0859, 0.2029], ["C", "2i", 0.2123, 0.8537, 0.0242], ["C", "2i", 0.253, 0.651, 0.6493], ["C", "2i", 0.275, 0.2324, 0.1404], ["C", "2i", 0.2792, -0.0022, 0.9619], ["C", "2i", 0.3279, 0.838, 0.6297], ["C", "2i", 0.3076, 0.1849, 0.0189], ["H", "2i", -0.0091, 0.3815, 0.6717], ["H", "2i", 0.1128, 0.7816, 0.19], ["H", "2i", 0.1896, 0.7071, 0.9811], ["H", "2i", 0.2595, 0.057, 0.6149], ["H", "2i", 0.3493, 0.5943, 0.6519], ["H", "2i", 0.3113, -0.0337, 0.869], ["H", "2i", 0.3574, 0.2957, 0.9689], ["H", "2i", 0.3904, 0.5529, 0.4078], ["H", "2i", 0.4835, 0.9288, 0.6171], ["O", "2i", 0.0388, 0.9186, 0.3722], ["O", "2i", 0.2305, 0.5148, 0.1133], ["O", "2i", 0.3464, 0.2763, 0.4484], ["O", "2i", 0.4318, 0.3815, 0.7746], ["N", "2i", 0.2851, 0.5276, 0.3368], ["S", "2i", 0.1543, 0.1188, 0.3585], ["S", "2i", 0.3479, 0.4907, 0.2003]], "relaxed_in": "r²SCAN+rVV10", "starting_structure": "a measured one from the Crystallography Open Database"}, "values": {"filled_shells": {"C 2p": {"electrons_per_atom": 2.9, "centre_eV": -4.1, "lower_mark_eV": -9.2, "upper_mark_eV": -0.4}, "H 1s": {"electrons_per_atom": 0.7, "centre_eV": -5.25, "lower_mark_eV": -9.5, "upper_mark_eV": -2.5}, "O 2p": {"electrons_per_atom": 4.8, "centre_eV": -2.88, "lower_mark_eV": -6.3, "upper_mark_eV": -1.1}, "N 2p": {"electrons_per_atom": 4.0, "centre_eV": -4.69, "lower_mark_eV": -9.8, "upper_mark_eV": -0.7}, "S 3p": {"electrons_per_atom": 1.7, "centre_eV": -6.9, "lower_mark_eV": -10.6, "upper_mark_eV": -3.8}}, "shares_within_0.3_eV_of_the_valence_band_top_percent": {"C 2p": 82, "O 2p": 10, "N 2p": 6, "the rest": 1}, "shares_within_0.3_eV_of_the_conduction_band_bottom_percent": {"C 2p": 78, "S 3p": 6, "O 2p": 6, "H 1s": 1, "the rest": 9}, "shares_of_the_highest_filled_state_percent": {"C 2p": 88, "O 2p": 7, "N 2p": 3, "the rest": 1}, "shares_of_the_lowest_empty_state_percent": {"C 2p": 78, "O 2p": 7, "S 3p": 6, "H 1s": 1, "the rest": 9}}, "ground_state": {"method": "r²SCAN+rVV10", "program": "our DFT code", "energy_above_hull_meV_per_atom": 294, "magnetic_order": "none"}, "notes_on_the_results": {"notes": ["What a shell has below the lowest energy that is counted, as in the 2s bands of N, O and F, is left out, so its count can be short. That limit may run through a band here, so the marks and centres of S 3p may depend on it.", "The remaining notes are on the crystal's structure and ground state.", "Its volume ends 5% smaller than in the measured structure from which it began. The calculation leaves out thermal and zero-point expansion."]}, "run_times": {"this_property": ["Our DFT code, r²SCAN+rVV10 single point with density of states (56 atoms, 48 k-points, 432-point k-mesh for the density of states): 4.6 min on 16 vCPUs (Intel Xeon)."]}}